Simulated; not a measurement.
{"material": "amorphous P₀.₈Hf₀.₂O₂.₄ on InSb", "family": "amorphous insulators on silicon, germanium and other cubic channels", "design": {"channel": "InSb", "host": "P", "guest": "Hf", "share": 0.2, "nitrogen": 0}, "what": "one cell of amorphous P₀.₈Hf₀.₂O₂.₄", "formula": "Hf6O72P24", "method": "Quenched from the melt with the learned potential PET-MAD, which also gave the vibrations, and relaxed with its cell in r²SCAN (our DFT code). The gap with vibrations is from one snapshot, so its difference from the gap at rest is noisy. A gap is at Γ. It passes over one filled level for every 20 anions, and up to as many empty ones that are spread over fewer than ten atoms. The optical permittivity is from r²SCAN in VASP.", "check_against_measurements": {"summary": "This method failed its check, against internal photoemission from one group on 12 channels and photoemission from seven groups on silicon. Between channels, a change in the insulator's conduction edge over the channel's valence edge was 0.68 eV off (root mean square), where 0.5 was allowed and predicting no change gives 0.70. A change of insulator was 0.69 eV off for electrons, against 0.64, and 0.87 for holes, against 0.92. Without silica, both were about twice as far off as predicting no change. Against internal photoemission, the conduction edges of insulators other than silica lay 0.5 eV too low on silicon, on average, and 0.5 eV too high on germanium. Barriers for holes were 0.7 eV too high on average, and Al₂O₃'s and HfO₂'s on silicon 0.9 to 2.3 eV too high. Nine of the alloy channels weren't compared, SiGe among them. The channel's gap, which the barrier for electrons subtracts, is unchecked, as are the density, the permittivity and the bonds.", "properties": {}}, "caveats": ["By our own rule, a cell is partly crystallised if its cations' strongest Bragg peak is over half a perfect crystal's. Glassy ones have 0.15 to 0.4 of it, and some lie between.", "The hybrid's gaps of these glasses can miss those of real films by about 2 eV either way. Silica's is 9.9 eV against a measured 8.9 (Afanas'ev and Stesmans, 2000)."], "quench_ps": 13.8, "partly_crystallised": false, "density_g_cm3": 2.721, "optical_permittivity_zz": 2.17, "gap_ev": {"r2scan": 5.093, "hse06": 6.333, "dielectric_dependent_pbe0": 9.365, "dielectric_dependent_pbe0_with_vibrations": 9.273}, "cations": {"Hf": {"anions_around": 5.833, "median_bond_angstrom": 2.067}, "P": {"anions_around": 4.0, "median_bond_angstrom": 1.538}}, "largest_force_left_ev_angstrom": 0.368, "structure_from_learned_potential": {"lattice_angstrom": [[12.72, 0.0, 0.0], [0.0, 12.72, 0.0], [0.0, 0.0, 12.72]], "sites_fractional": [["O", 0.5384, 0.6853, 0.67], ["O", 0.3881, 0.7703, 0.7774], ["O", 0.3087, 0.1547, 0.3349], ["O", 0.5833, 0.9944, 0.712], ["P", 0.4602, 0.0685, 0.8946], ["O", 0.3937, 0.6707, 0.0022], ["O", 0.5436, 0.5468, 0.0286], ["O", 0.1436, 0.1264, 0.2253], ["O", 0.5684, 0.3159, 0.708], ["P", 0.9607, 0.879, 0.6198], ["Hf", 0.437, 0.3421, 0.8462], ["P", 0.4938, 0.729, 0.7728], ["O", 0.7341, 0.3883, 0.1055], ["O", 0.7332, 0.9411, 0.8273], ["Hf", 0.7041, 0.2136, 0.403], ["O", 0.7867, 0.7964, 0.4178], ["O", 0.4815, 0.9724, 0.2856], ["P", 0.0307, 0.2401, 0.4181], ["O", 0.3606, 0.0216, 0.8662], ["O", 0.8718, 0.3143, 0.6607], ["O", 0.0036, 0.3136, 0.5113], ["O", 0.5628, 0.3499, 0.9294], ["O", 0.2039, 0.6434, 0.0594], ["O", 0.8137, 0.7605, 0.7862], ["P", 0.594, 0.0033, 0.2819], ["O", 0.1511, 0.2409, 0.4104], ["P", 0.9003, 0.0735, 0.4998], ["P", 0.5189, 0.4095, 0.6478], ["O", 0.6577, 0.936, 0.3679], ["O", 0.6106, 0.345, 0.3883], ["O", 0.5934, 0.7551, 0.4125], ["O", 0.2926, 0.991, 0.2182], ["O", 0.7155, 0.8666, 0.5907], ["O", 0.3021, 0.2442, 0.5128], ["P", 0.2975, 0.7025, 0.086], ["Hf", 0.3791, 0.8529, 0.2164], ["O", 0.4511, 0.4619, 0.7299], ["Hf", 0.599, 0.1516, 0.6788], ["P", 0.2441, 0.1603, 0.4405], ["P", 0.8628, 0.1986, 0.7115], ["O", 0.2291, 0.649, 0.4248], ["O", 0.4635, 0.1079, 0.0178], ["P", 0.7899, 0.3746, 0.2117], ["O", 0.5914, 0.4814, 0.5897], ["O", 0.5985, 0.5438, 0.393], ["P", 0.3809, 0.2518, 0.6071], ["P", 0.6164, 0.9312, 0.8075], ["P", 0.3313, 0.6985, 0.4241], ["P", 0.8459, 0.8652, 0.8212], ["O", 0.7685, 0.268, 0.2576], ["O", 0.3573, 0.8019, 0.3726], ["O", 0.7331, 0.6682, 0.5556], ["O", 0.5532, 0.4452, 0.2285], ["O", 0.8979, 0.7777, 0.5761], ["O", 0.0045, 0.1247, 0.4541], ["O", 0.8789, 0.1263, 0.6048], ["O", 0.7392, 0.4601, 0.289], ["O", 0.8901, 0.4772, 0.5476], ["O", 0.0724, 0.8625, 0.625], ["O", 0.5839, 0.8143, 0.8073], ["O", 0.2156, 0.0622, 0.4902], ["O", 0.8139, 0.3044, 0.4737], ["P", 0.2552, 0.1031, 0.226], ["Hf", 0.5807, 0.6318, 0.5271], ["O", 0.3483, 0.6922, 0.1982], ["P", 0.6187, 0.4479, 0.3275], ["O", 0.9786, 0.2656, 0.3171], ["O", 0.9676, 0.2457, 0.1149], ["O", 0.5238, 0.8149, 0.156], ["O", 0.9424, 0.1782, 0.789], ["O", 0.4489, 0.1559, 0.6083], ["O", 0.4224, 0.6517, 0.4834], ["O", 0.6985, 0.7893, 0.2437], ["O", 0.7462, 0.1805, 0.7345], ["O", 0.4824, 0.2763, 0.1191], ["O", 0.6445, 0.1654, 0.5352], ["O", 0.1039, 0.3799, 0.2037], ["O", 0.9052, 0.4094, 0.2074], ["O", 0.558, 0.9862, 0.9039], ["O", 0.3199, 0.1705, 0.1397], ["P", 0.4577, 0.5825, 0.9518], ["P", 0.6807, 0.8146, 0.362], ["O", 0.8956, 0.9262, 0.7103], ["O", 0.444, 0.3531, 0.5632], ["O", 0.6186, 0.1155, 0.3032], ["O", 0.5186, 0.6369, 0.8579], ["P", 0.0058, 0.3235, 0.1889], ["O", 0.6469, 0.9665, 0.1755], ["P", 0.6387, 0.8428, 0.14], ["P", 0.8871, 0.364, 0.5472], ["O", 0.5023, 0.1637, 0.8305], ["Hf", 0.5801, 0.3995, 0.0732], ["O", 0.3548, 0.265, 0.9675], ["O", 0.3378, 0.2809, 0.7132], ["O", 0.9086, 0.9022, 0.9087], ["O", 0.694, 0.8193, 0.0441], ["P", 0.4038, 0.2088, 0.0603], ["O", 0.8164, 0.088, 0.4195], ["O", 0.3051, 0.8253, 0.0783], ["O", 0.3947, 0.4866, 0.9184], ["P", 0.7776, 0.779, 0.5497], ["O", 0.9294, 0.9586, 0.5191]]}, "structure_after_r2scan": {"lattice_angstrom": [[12.282, -0.317, 1.434], [-0.317, 13.059, 0.408], [1.434, 0.408, 11.475]], "sites_fractional": [["O", 0.5194, 0.6977, 0.6549], ["O", 0.3758, 0.801, 0.7957], ["O", 0.283, 0.1524, 0.4418], ["O", 0.5752, 0.9898, 0.7], ["P", 0.4677, 0.0353, 0.9718], ["O", 0.3926, 0.6693, 0.0773], ["O", 0.5523, 0.5551, 0.0124], ["O", 0.193, 0.1571, 0.2655], ["O", 0.5351, 0.3007, 0.698], ["P", 0.993, 0.899, 0.5292], ["Hf", 0.3516, 0.3639, 0.9383], ["P", 0.4758, 0.7448, 0.772], ["O", 0.7843, 0.3838, 0.0311], ["O", 0.7445, 0.9403, 0.7754], ["Hf", 0.6962, 0.2114, 0.3676], ["O", 0.8163, 0.8031, 0.3505], ["O", 0.5008, 0.9774, 0.2929], ["P", 0.0434, 0.2913, 0.3831], ["O", 0.3888, 0.972, 0.0712], ["O", 0.8522, 0.2971, 0.6545], ["O", 0.9707, 0.3671, 0.4588], ["O", 0.5182, 0.3707, 0.9371], ["O", 0.1947, 0.5915, 0.1846], ["O", 0.8196, 0.7618, 0.7379], ["P", 0.6219, 0.0036, 0.2416], ["O", 0.1459, 0.2864, 0.4397], ["P", 0.8936, 0.0936, 0.4616], ["P", 0.4806, 0.3979, 0.6678], ["O", 0.6921, 0.9394, 0.3162], ["O", 0.636, 0.3555, 0.3545], ["O", 0.6084, 0.7615, 0.3935], ["O", 0.2841, 0.9958, 0.3224], ["O", 0.736, 0.8779, 0.5484], ["O", 0.2114, 0.2521, 0.6224], ["P", 0.2863, 0.6602, 0.1957], ["Hf", 0.3751, 0.879, 0.2533], ["O", 0.4162, 0.4455, 0.777], ["Hf", 0.5367, 0.141, 0.6775], ["P", 0.1747, 0.1909, 0.5234], ["P", 0.8103, 0.1815, 0.709], ["O", 0.2325, 0.6348, 0.5067], ["O", 0.5241, 0.1225, 0.0398], ["P", 0.843, 0.3666, 0.133], ["O", 0.5549, 0.476, 0.5818], ["O", 0.6722, 0.5497, 0.3627], ["P", 0.3127, 0.2564, 0.6838], ["P", 0.6204, 0.9267, 0.7891], ["P", 0.3399, 0.6659, 0.4266], ["P", 0.8539, 0.86, 0.7772], ["O", 0.8139, 0.2663, 0.2059], ["O", 0.3683, 0.7844, 0.3943], ["O", 0.7453, 0.6815, 0.5293], ["O", 0.6129, 0.4765, 0.1908], ["O", 0.9259, 0.8007, 0.4981], ["O", 0.9832, 0.1841, 0.3933], ["O", 0.8599, 0.1148, 0.5931], ["O", 0.8058, 0.4551, 0.2209], ["O", 0.8024, 0.4629, 0.5558], ["O", 0.1117, 0.8912, 0.4908], ["O", 0.5821, 0.812, 0.7943], ["O", 0.0813, 0.1175, 0.5695], ["O", 0.7857, 0.2857, 0.4696], ["P", 0.2803, 0.1103, 0.3112], ["Hf", 0.5867, 0.6252, 0.5077], ["O", 0.3506, 0.6235, 0.2934], ["P", 0.6748, 0.46, 0.2883], ["O", 0.0739, 0.3376, 0.2554], ["O", 0.0375, 0.2023, 0.1107], ["O", 0.5208, 0.8143, 0.1671], ["O", 0.8573, 0.1539, 0.8085], ["O", 0.373, 0.1596, 0.6623], ["O", 0.443, 0.6198, 0.4595], ["O", 0.7213, 0.7952, 0.1825], ["O", 0.6854, 0.1716, 0.7217], ["O", 0.545, 0.2839, 0.1368], ["O", 0.583, 0.1548, 0.5054], ["O", 0.1786, 0.3606, 0.0403], ["O", 0.9731, 0.3864, 0.0916], ["O", 0.5679, 0.9673, 0.9183], ["O", 0.4045, 0.1541, 0.2434], ["P", 0.4441, 0.591, 0.9895], ["P", 0.7068, 0.8204, 0.3149], ["O", 0.9382, 0.9251, 0.6561], ["O", 0.3845, 0.3526, 0.6062], ["O", 0.6561, 0.1142, 0.2427], ["O", 0.4752, 0.6474, 0.8641], ["P", 0.0711, 0.3093, 0.1132], ["O", 0.6617, 0.962, 0.1135], ["P", 0.6408, 0.8381, 0.0988], ["P", 0.8395, 0.3609, 0.5367], ["O", 0.4376, 0.0935, 0.8695], ["Hf", 0.6165, 0.4149, 0.032], ["O", 0.3657, 0.2433, 0.0624], ["O", 0.2781, 0.2798, 0.8124], ["O", 0.8987, 0.885, 0.8776], ["O", 0.6778, 0.8037, 0.9809], ["P", 0.4578, 0.2066, 0.1158], ["O", 0.8036, 0.0964, 0.3965], ["O", 0.2717, 0.7757, 0.2055], ["O", 0.3562, 0.5042, 0.9981], ["P", 0.797, 0.7897, 0.5031], ["O", 0.9536, 0.9938, 0.4468]]}, "run_times": ["r²SCAN and HSE06 on the channel's crystal in our DFT code (8 atoms): 59 s on 16 vCPUs (AMD EPYC).", "melt, quench and vibrations of the glass with PET-MAD, 6 runs (102 atoms): 901 to 1,815 s each on 4 vCPUs (AMD EPYC, Intel Xeon).", "r²SCAN relaxation of the glass in our DFT code, 6 runs (102 atoms): 179 to 1,545 s each on 16 vCPUs (AMD EPYC, Intel Xeon).", "levels of the glass in our DFT code, once with HSE06 and twice with dielectric-dependent PBE0, 6 runs (102 atoms): 426 to 597 s each on 16 vCPUs (Intel Xeon).", "melt and quench of the insulator on the channel with PET-MAD, 10 runs (287 atoms): 837 to 1,986 s each on 16 vCPUs (AMD EPYC, Intel Xeon).", "r²SCAN relaxation of the stack in our DFT code, 10 runs (287 atoms): 647 to 1,644 s each on 16 vCPUs (AMD EPYC, Intel Xeon)."]}